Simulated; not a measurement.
{"formula": "RuPt8", "space_group": "I4/mmm", "property": "Mössbauer parameters", "of": {"nucleus": "99Ru"}, "method": {"name": "r²SCAN", "program": "dft", "known_error": "In our tests its isomer shifts missed 11 measured ones by 0.06 mm/s on average, of a range of 1.9."}, "notes": ["The parameters are for atoms at rest. Velocities are for the γ ray of 89.4 keV. The coupling is eQVzz, for the excited level's tabulated quadrupole moment Q of +231 mb (Stone, IAEA, INDC(NDS)-0833, 2021).", "The hyperfine field rests on the calculated magnetic order, leaves out its orbital and dipolar parts, which can be as large, and isn't given as a value. In our tests on two oxides, with parallel spins, it was 0.9 and 2.9 times the measured one.", "The isomer shift is against Ru metal, from the density at the nucleus by a straight line that is fitted to the measured shifts of 11 sites. Four of those are complex ions, which we calculated in salts of our own choice. We haven't compared this nucleus's calculated couplings with measured ones.", "Spin–orbit coupling is left out, which can move the gradients at and beside Pt. In our tests it moved some heavy elements' by next to nothing, and Bi's in Bi₂Se₃ by over half.", "The gradients are those of the magnetic state, whose order, uneven filling of the orbitals or slight distortion can give a site a gradient or an asymmetry that the structure's symmetry forbids.", "The remaining notes are on the crystal's structure and ground state.", "The magnetic orders were compared without spin–orbit coupling, which is strong on Ru, and can change which is lowest.", "r²SCAN can give a metal moments that are too large, or that the real one lacks, and can choose the wrong order."], "structure": {"cell": {"a": 8.353, "c": 3.937}, "sites": [["Ru", "2a", 0, 0, 0], ["Pt", "8h", 0.3364, 0.3364, 0], ["Pt", "8i", 0.3307, 0, 0]], "relaxed_in": "r²SCAN", "starting_structure": "a calculated one, made by putting other elements into a structure from the Materials Project or the Crystallography Open Database and relaxing it with the learned potential PET-OMat"}, "values": {"sites": {"Ru": {"isomer_shift_mm_per_s": -0.4, "quadrupole_coupling_mm_per_s": -0.1, "Vzz_1e21_V_per_m2": -1.34, "asymmetry": 0, "Vzz_axis": "along c", "contact_hyperfine_field_T": null}}}, "ground_state": {"method": "r²SCAN", "program": "dft", "energy_above_hull_meV_per_atom": 0, "magnetic_order": "ferromagnetic"}, "notes_on_the_results": {"notes": ["At Ru the calculation gives a contact hyperfine field of −47.9 T, counted as positive along the crystal's net spin moment.", "By Löwdin's projections, Ru's d orbitals hold 7.02 electrons, and dxy + dx²−y² − (dxz + dyz)/2 − dz² is −0.04, with z along the axis of Vzz. These counts move charge from anions to cations, so they compare only between sites with like neighbours, and to about 0.03 electron. A positive imbalance makes Vzz more positive, but uneven p orbitals, which aren't counted, often outweigh it."]}, "run_times": {"this_property": ["r²SCAN single point with electric field gradients, 2 runs (9 atoms, spin-polarised): 45 s (1,440 k-points) and 96 s (3,000 k-points) on 16 vCPUs (AMD EPYC).", "r²SCAN single point (9 atoms, 648 k-points, spin-polarised): 90 s on 4 vCPUs (AMD EPYC).", "Together these used 44 vCPU-minutes."]}}